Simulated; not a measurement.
{"film": "amorphous In–Ga–Zn oxide (In:Ga:Zn = 5:1:6)", "defect": "one added H", "method": "Plane-wave PAW DFT in VASP 6.6.1, with the potentials In_d, Ga_d_GW, Zn, O and H, at 450 eV, in a periodic amorphous cell of about 72 metal atoms, made self-consistent at the one k-point (¼, ¼, ¼). Each run begins with a rough one in PBEsol, which in a charged cell gives a BRMIX warning, as it starts from neutral atoms. Every run is a single point at a structure that r²SCAN relaxed in our DFT code, in a cell that a learned potential had quenched. A defect's structure is a minimum from a search about one site. It needn't be the lowest there, nor its charge the stable one. The cell has one defect for about 100 O, and a uniform background cancels any charge. Its O are matched to the perfect film's by the least movement, which also names any vacant site, and a distance from the defect is from the nearest of that site and its H. r²SCAN and LAK are meta-GGAs, and HSE06 is a screened hybrid. A shift is a core electron's binding energy, as XPS sees it, less its element's mean in the perfect cell. An initial-state shift has no hole, and is that of the depth of r²SCAN's 1s level, for the metals too. A shift with the hole comes from the cost in total energy of taking an electron from one atom's O 1s, In 3d, Ga 2p or Zn 2p shell and out of the cell, while the valence electrons relax, without spin, and the atoms and the other core electrons are held. That cost less the 1s level's depth is set against its mean over eight O, or two atoms of that metal, drawn at random from the perfect cell, and the difference is added to the initial-state shift. A defect's cell is aligned with the perfect one on the levels of the half of the atoms that lie furthest from the defect. The atoms described are any hydroxyl's O, the nearest metal to any H on metal and, where electrons are trapped, the nearby metal or pair of metals whose spheres gain most s electrons in r²SCAN. Beside an H, those must also match the metals that hold the electrons in our DFT code. If that leaves no O or no metal, the most changed one is added, which is that within 4 Å whose 1s level the defect moves most, up or down. In, Ga and Zn count as bonded to O within 2.65, 2.35 and 2.5 Å, and to H within 2.45, 2.2 and 2.25, and H to O within 1.3.", "film's_making": "The film is modelled by 7 cubic, periodic and stoichiometric cells of 162 atoms, with no surface and no hydrogen of their own. A learned potential cooled each from a melt, at 10 K/ps from 1,900 to 700 K, at no pressure. 1 more of this film's cells was dropped for beginning to crystallise. r²SCAN relaxed the cells to zero pressure, though a cube keeps a shear stress of about 1 GPa, and aged them: it put a vacancy (neutral, and +2) or a proton at each O, or a hydride beside each metal atom, relaxed, undid that and relaxed again, and kept any form that was over 0.04 eV lower with no O–O or metal–metal bond. A wider search can still find lower ones. A sputtered or ALD film isn't made so, and its structure may differ.", "known_errors": "An initial-state shift can have the wrong sign beside a defect: in our first 450 or so defects, r²SCAN's hole added 0.4 to 1.0 eV at a hydroxyl, and took 0.3 to 1.0 eV from a metal with trapped electrons, 0.2 ± 0.1 from a hydride's metal and 0.1 ± 0.2 from an O beside a vacancy. Beside a charged defect that was alone, with no free carriers, the shifts would be roughly 0.2 eV higher for each positive charge and lower for each negative one, which can be 100% of them, and that isn't added. The few drawn atoms leave the zero of the shifts with a hole unsure by about 0.04 eV, or 8% of a shift of 0.5 eV. In five defects' cells, a cutoff of 600 eV or four k-points moved r²SCAN's shifts by at most 0.01 eV, or 2% of their mean size. Between gases, such shifts were within about 5% of those of PySCF with all electrons, though each metal had only two or three gases. No larger cell was tried, and no second code has repeated a film.", "lab_check": "Against hydroxyls' measured O 1s shifts in eight crystalline hydroxides and oxyhydroxides, r²SCAN's were 14% (0.16 eV) off on average, mostly too small, which passes our bar of 25%. LAK's and HSE06's were 12% off. In amorphous InGaZnO₄, ZnGa₂O₄ and ZnAl₂O₄, seven separations of O 1s from a metal's line, less the same in that metal's own oxide, were 92% (0.23 eV) off in r²SCAN, which misses that bar, though the sources themselves scatter by 0.1 to 0.3 eV. The shifts of metal–metal bonds in GaSe and InSe had the right sign and were 33% too small, but are too few for a test. No shift at a vacancy or a hydride was checked.", "series": "XPS shifts: added H atoms in amorphous In–Ga–Zn oxide (In:Ga:Zn = 5:1:6)", "cell": {"name": "cell 6, site 82", "atoms_with_no_defect": "In30 Ga6 Zn36 O90", "side_Å": 12.75, "film's_density_g/cm³": 6.14}, "charge": "−1", "hydrogen_is": "a hydroxyl", "atoms_within_4_Å_of_the_defect_or_described_below,_by_their_numbers_in_this_cell,_xyz_in_Å": "H 162: 0.00 0.00 0.00; O 82: -0.09 0.47 0.85; O 80: 1.84 0.99 -0.98; O 121: -0.44 -0.44 -2.27; Zn 40: 1.65 1.44 0.93; Zn 44: -0.32 -0.96 2.20; O 85: 1.65 -1.91 -0.45; In 29: -0.11 1.63 -2.05; In 0: -0.14 -2.33 -1.36; O 74: -2.19 1.64 -0.91; Ga 34: 2.77 -0.69 -1.16; In 26: -1.85 2.20 1.16; O 139: -2.01 -1.83 1.82; O 146: 1.25 -1.94 2.54; O 134: 3.04 0.59 1.90; Zn 55: 1.58 -3.16 1.08; O 84: -0.18 3.55 -1.20; O 153: -0.14 -3.81 0.37; O 131: -3.53 0.76 1.56; O 83: -2.08 -3.01 -1.49; In 8: -3.92 0.31 -0.54; O 99: -0.91 -0.10 3.89", "about_this_form": ["In r²SCAN this form's highest filled level lies over the conduction edge or within 0.3 eV of it, so in a larger cell the band may take its electrons.", "Its H is bonded as at charge +1, and metals nearby trap the two further electrons. Except in Ga-rich films with no In, such forms nearly always lie over their site's form at +1 in HSE06, even with the Fermi level at the conduction edge."], "atoms": [{"line": "O 1s of atom 82", "is": "a hydroxyl's O", "neighbours_(and_how_many_O_each_metal_has)": "Zn at 1.99 Å (4 O), Zn at 1.99 Å (4 O), In at 2.49 Å (4 O); H at 0.971 Å", "from_the_defect_Å": 0.97, "in_the_perfect_film": "Zn at 1.98 Å (4 O), Zn at 2.08 Å (4 O), In at 2.09 Å (5 O), Zn at 2.11 Å (4 O)", "moved_from_there_Å": 1.2, "initial-state_shift_in_r²SCAN_eV": 0.9, "of_which_the_change_from_the_perfect_film_eV": 0.1, "shift_with_the_hole_eV": {"r²SCAN": 1.54, "LAK": 1.67, "HSE06": 1.52}}, {"line": "In 3d of atom 26", "is": "a metal with a share of the trapped electrons", "neighbours": "O at 2.15, 2.17, 2.24 and 2.49 Å; nearest metal Zn at 2.72 Å", "from_the_defect_Å": 3.1, "in_the_perfect_film": "O at 2.03, 2.08, 2.09, 2.30 and 2.50 Å; nearest metal Zn at 3.14 Å", "moved_from_there_Å": 0.45, "s_electrons_gained_in_r²SCAN": 0.16, "initial-state_shift_in_r²SCAN_eV": 0.05, "of_which_the_change_from_the_perfect_film_eV": -0.49, "shift_with_the_hole_eV": {"r²SCAN": -0.55, "LAK": -0.58, "HSE06": -0.62}}], "other_atoms_within_4_Å": {"columns": "the atom (and its neighbours), its distance from the defect in Å, its initial-state shift in r²SCAN, and the change in that from the perfect film, in eV", "rows": ["O 80 (In2GaZn) 2.31 0.27 -0.24", "O 121 (In3) 2.35 -0.36 0.05", "Zn 40 (4 O) 2.38 0.08 0.12", "Zn 44 (4 O) 2.43 -0.22 -0.34", "O 85 (InGaZn) 2.56 -0.16 0.13", "In 29 (6 O) 2.62 0.02 -0.14", "In 0 (5 O) 2.70 -0.21 0.11", "O 74 (In4) 2.89 0.10 -0.32", "Ga 34 (4 O) 3.09 0.01 0.02", "O 139 (In2Zn) 3.27 -0.20 -0.15", "O 146 (GaZn2) 3.44 -0.21 -0.06", "O 134 (GaZn2) 3.63 -0.28 0.01", "Zn 55 (4 O) 3.70 -0.42 0.06", "O 84 (InZn2, was In2Zn2) 3.75 -0.09 -0.56", "O 153 (In2Zn2) 3.83 -0.09 0.09", "O 131 (In3Zn) 3.93 0.10 -0.16", "O 83 (In3) 3.95 -0.59 0.08", "In 8 (5 O) 3.97 0.38 -0.13", "O 99 (In2Zn2) 4.00 0.07 0.14"]}, "initial-state_shifts_in_r²SCAN_of_the_cell's_89_O_other_than_a_hydroxyl's": {"mean_change_from_the_perfect_film_of_the_12_within_4_Å_eV": -0.08, "greatest_eV": {"here": 0.98, "at_the_same_sites_in_the_perfect_film": 0.93}, "number_over_+0.8_eV": {"here": 1, "at_the_same_sites_in_the_perfect_film": 1}}, "rough_addition_to_the_shifts_beside_the_defect_if_it_were_alone,_with_no_background_or_free_carriers,_as_a_point_charge_in_the_film's_calculated_static_permittivity_eV": -0.2, "mean_seconds_for_one_hole_on_16_vCPUs,_with_the_last_two_starting_from_r²SCAN's_orbitals": {"the start in PBEsol": 234, "r²SCAN": 385, "LAK": 470, "HSE06": 2133}, "run_times": ["r²SCAN ground state, with core levels and field gradients, in VASP, 2 runs (162 to 163 atoms): 634 to 673 s each on 16 vCPUs (AMD EPYC, Intel Xeon).", "single points with a core hole in r²SCAN, then LAK, then HSE06, in VASP, 2 runs (163 atoms): 3,052 to 3,394 s each on 16 vCPUs (Intel Xeon).", "LAK ground state, with core levels and field gradients, in VASP (163 atoms): 616 s on 16 vCPUs (Intel Xeon).", "HSE06 ground state, with core levels and field gradients, in VASP (163 atoms): 2,768 s on 16 vCPUs (AMD EPYC)."]}